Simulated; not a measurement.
{"material": "amorphous Pb₄₀Te₆₀ oxide", "family": "optical oxide films and glasses", "design": {"base": "Te", "second": "Pb", "second_percent": 40, "third": null, "third_percent": 0, "fourth": null, "fourth_percent": 0}, "nominal_atomic_percent": {"O": 61.54, "Pb": 15.38, "Te": 23.08}, "method": "The learned potential PET-MAD-S 1.6 cooled 6 melts of about 100 atoms (starting temperature 3300 to 3700 K) at 73 to 81 K/ps, with its pressure corrected to DFT's, to 45% of their starting temperature, and then to 300 K in a few ps. r²SCAN+rVV10 then relaxed each glass's atoms and volume at 0 K. Springs kept the hot anions from pairing. So fast a quench leaves more disorder than a real glass has, and the composition may really crystallise or unmix. VASP then calculated the cells in r²SCAN+rVV10 at one k-point, without spin. A learned potential proposes how the ions follow a strain or a field, and directions in which it slides are pinned. That can leave one cell's modulus a fifth too high. The moduli are Voigt's averages, an upper bound. Neighbours are counted within 1.32 times the cation's usual distance to its three nearest anions, and their means are over the cations. The mean bond length averages each kind of bond's median. The formation energy is from the elements' crystals and molecules, with no correction. The electrons' responses are plain r²SCAN's. The spectrum is of independent electrons on a finer mesh, with the empty bands raised by HSE06's shift. Tauc's line is fitted where α is 30,000 to 200,000 per cm, and no gap is given where it ends well below the cells' lowest transitions. The index is at 633 nm, from ε∞ in a finite field, with that spectrum's dispersion.", "check_against_measurements": {"summary": "Against measurements on dense films and bulk glasses of oxides and oxynitrides, this method's mean error, and its root-mean-square error in a change, were: density 1% low and 5% (45 cases); Young's modulus 18% low and 21% (29 cases); index 1% high and 3% (34 cases); dielectric constant κ 3% low and 37% (76 cases); Tauc gap 13% low and 23% (31 cases, and 1 with no value). Over amorphous materials of all sorts, they were 1% high and 2% for 50 bond lengths, and 1% high and 13% for 53 coordination numbers. No formation energy or thermal conductivity was compared.", "properties": {"density": {"bar": "met", "least_change_taken_as_resolved": "12%"}, "Young's modulus": {"bar": "missed, with an error in a change of 21% (23% among films), against a bar of 11% and 64% for predicting no change", "least_change_taken_as_resolved": "26%"}, "refractive index": {"bar": "missed, with an error in a change of 4.1% among films, against a bar of 3.5% and 19% for predicting no change", "least_change_taken_as_resolved": "7%"}, "dielectric constant κ": {"bar": "missed, with an error in a change of 37% (45% among films), against a bar of 15% and 90% for predicting no change", "least_change_taken_as_resolved": "57%"}, "Tauc gap": {"bar": "missed, with an error in a change of 23%, against a bar of 9% and 39% for predicting no change", "least_change_taken_as_resolved": "26%"}, "mean bond length": {"bar": "missed, with an error in a change of 2.7% among films, against a bar of 2% and 22% for predicting no change", "least_change_taken_as_resolved": "4%"}, "mean coordination number": {"bar": "missed, with an error in a change of 13% (15% among films), against a bar of 10% and 69% for predicting no change", "least_change_taken_as_resolved": "17%"}}}, "density_g_per_cm3": {"mean": 6.663, "standard_error": 0.046, "cells": 6}, "youngs_modulus_gpa": {"mean": 30.181, "standard_error": 1.917, "cells": 6}, "refractive_index": {"mean": 2.266, "standard_error": 0.032, "cells": 3}, "static_dielectric_constant": {"mean": 21.906, "standard_error": 1.099, "cells": 3}, "tauc_gap_ev": {"mean": 3.554, "standard_error": 0.031, "cells": 3}, "mean_coordination": {"mean": 4.574, "standard_error": 0.053, "cells": 6}, "mean_bond_length_angstrom": {"mean": 2.238, "standard_error": 0.004, "cells": 6}, "formation_energy_ev_per_atom": {"mean": -1.199, "standard_error": 0.004, "cells": 6}, "neighbours": {"O": {"Pb": {"number": 1.495, "median_distance_angstrom": 2.542}, "Te": {"number": 1.364, "median_distance_angstrom": 1.905}}, "Pb": {"O": {"number": 5.978, "median_distance_angstrom": 2.542}}, "Te": {"O": {"number": 3.638, "median_distance_angstrom": 1.905}}}, "spectrum": {"note": "Near and below the gap it includes the defect states that so fast a quench leaves.", "photon_energy_ev": [2.6, 3.1, 3.6, 4.1, 4.6, 5.1, 5.6, 6.1, 6.6], "epsilon_2": [0.0, 0.037, 0.143, 0.885, 2.598, 4.141, 5.476, 6.003, 5.823]}, "notes_on_the_results": {"remarks": ["Cell 4 gave no response to a field. The electrons didn't reach self-consistency.", "HSE06's highest filled and lowest empty levels at Γ, which may be a defect's, lie 3.55, 3.04, 3.70, 3.68 eV apart in the cells. It puts the six levels on each side of the gap 0.75 eV further apart, on average, than r²SCAN does.", "Tauc's line is fitted to the cells' mean r²SCAN spectrum of independent electrons, raised by that much, where α is 30,000 to 200,000 cm⁻¹. α first reaches 10,000 cm⁻¹ at 3.60 eV and 100,000 cm⁻¹ at 4.25 eV.", "The cells' own indices are 2.311, 2.282, 2.203, and those cells' mean density is 6.697 g/cm³."]}, "run_times": ["melt and quench on the learned potential PET-MAD-S 1.6, 6 runs (99 to 101 atoms): 6,048 to 7,297 s each on 4 vCPUs (AMD EPYC).", "r²SCAN+rVV10 relaxation in VASP, 6 runs (99 to 101 atoms): 683 to 2,410 s each on 16 vCPUs (AMD EPYC, Intel Xeon).", "r²SCAN response to a field in VASP, 3 runs (99 to 101 atoms): 1,692 to 11,611 s each on 16 vCPUs (AMD EPYC, Intel Xeon).", "r²SCAN response to a field in VASP (again, by damped steps, as the Born charges had missed their sum rule), with no result, 2 runs: 4,659 to 8,029 s each on 16 vCPUs (AMD EPYC).", "r²SCAN+rVV10 force constants in VASP, 3 runs (99 to 101 atoms): 584 to 705 s each on 16 vCPUs (AMD EPYC, Intel Xeon).", "r²SCAN+rVV10 elastic constants in VASP, 6 runs (99 to 101 atoms): 985 to 1,909 s each on 16 vCPUs (AMD EPYC, Intel Xeon).", "HSE06 levels in VASP, 4 runs (99 to 101 atoms): 226 to 364 s each on 16 vCPUs (AMD EPYC).", "r²SCAN optical spectrum in VASP, 4 runs (99 to 101 atoms): 772 to 1,154 s each on 16 vCPUs (AMD EPYC, Intel Xeon).", "r²SCAN response to a field in VASP (again, by damped steps, as the Born charges had missed their sum rule) (99 atoms): 1,679 s on 16 vCPUs (Intel Xeon).", "r²SCAN response to a field in VASP, with no result: 13,695 s on 16 vCPUs (AMD EPYC)."]}